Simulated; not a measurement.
{"formula": "InAsSe", "space_group": "Pnma", "property": "relaxed structure and formation energy", "method": {"name": "r²SCAN+rVV10", "program": "dft", "known_error": "On layered crystals in our tests, it missed measured formation enthalpies by 0.08 eV per atom and volumes by 1.9% on average. Its competing phases and elements may have used any of our builds. Put on one zero, their energies agreed within 0.13 meV per atom in nine of ten, but about one magnetic run in fifty ended in another state."}, "notes": ["A learned potential took the relaxation's first steps, and DFT finished it. No distortion of lower symmetry was looked for, except any that an order of spins or orbitals brings, so the crystal may be unstable against one.", "The hull is built from a list of measured and predicted phases of these elements, in the same method. Most of those were relaxed by a learned potential and then loosely by DFT, which in a few left the potential's cell as it was.", "The formation energy is relative to fcc In, grey As and trigonal Se.", "Our list of phases has no other structure of this formula, so none was compared."], "caution": "Some of these results are doubtful; see the notes after them.", "structure": {"cell": {"a": 7.496, "b": 3.895, "c": 11.003}, "sites": [["In", "4c", 0.1605, 0.25, 0.0845], ["As", "4c", 0.0074, 0.25, 0.4242], ["Se", "4c", 0.0491, 0.25, 0.8461]], "relaxed_in": "r²SCAN+rVV10", "before_relaxation": {"source": "a calculated one from the Alexandria database", "space_group": "Pnma", "cell": {"a": 7.826, "b": 3.932, "c": 11.579}, "sites": [["In", "4c", 0.1625, 0.25, 0.0708], ["As", "4c", 0, 0.25, 0.4268], ["Se", "4c", 0.0329, 0.25, 0.8493]]}}, "values": {"formation_energy_eV_per_atom": -0.413, "energy_above_hull_meV_per_atom": 41, "cohesive_energy_eV_per_atom": 3.22, "band_gap_eV": 0.91, "gap_is_direct": false, "least_direct_gap_eV": 0.93, "density_g_per_cm3": 5.56, "volume_Å3_per_atom": 26.77, "magnetic_order": "none", "dimensions_of_bonding": 2, "is_polar": false, "nearest_neighbours_Å": {"As–As": 2.57, "In–As": 2.6, "In–Se": 2.62}, "neighbours": {"In": "1 As at 2.60 Å and 3 Se (2 at 2.62 and 1 at 2.75 Å) [InAsSe₃, with angles of 96, 106 and 128°]", "As": "2 As at 2.57 Å and 1 In at 2.60 Å", "Se": "3 In (2 at 2.62 and 1 at 2.75 Å)"}, "shortest_distances_of_other_pairs_Å": {"In–In": 3.61}, "lowest_mixture_of_other_formulas": [{"formula": "In2Se3", "space_group": "I4_1/amd", "share_of_atoms": 0.556, "formation_energy_eV_per_atom": -0.674, "structure_is_by_analogy": true}, {"formula": "InAs", "space_group": "F-43m", "share_of_atoms": 0.222, "formation_energy_eV_per_atom": -0.36, "structure_is_from": "the Materials Project"}, {"formula": "As", "share_of_atoms": 0.222}], "energy_above_that_mixture_meV_per_atom": 41}, "notes_on_the_results": {"notes": ["Through its 1 As and 3 Se, In shares edges with 2 In, and corners with 2 In (In–Se–In 96°).", "The strongest bonds, judged by their lengths, form layers, and the shortest contact between those is As–Se at 3.58 Å.", "No moments survive from a start with parallel spins.", "The band gap is indirect, from the zone-boundary point k = (0, 0, 0.5) to a point near k = (0, 0, 0.42). At their nearest, the two edges' k-points lie 0.05 Å⁻¹ apart. The least direct gap lies at a point near k = (0, 0, 0.44). Here k is in the reciprocal axes of the conventional cell.", "At its size, the gap in r²SCAN+rVV10 is typically 20 to 40% too narrow, by our tests, and can be under half the real one."]}, "run_times": {"relaxation_and_ground_state": ["The learned potential PET-MAD, first guess at the structure, which DFT may not use (12 atoms): 10 s on 4 vCPUs (Intel Xeon).", "r²SCAN+rVV10 single point (12 atoms, 24 k-points, spin-polarised): 18 s on 4 vCPUs (Intel Xeon 6975P-C).", "r²SCAN+rVV10 relaxation, 2 runs (12 atoms): 39 s (24 k-points, 8 steps) and 47 s (120 k-points, 6 steps) on 4 vCPUs (Intel Xeon).", "r²SCAN+rVV10 single point with band energies, 3 runs (12 atoms, 72 k-points): from 14 s (bands at 9 k-points) to 31 s (bands at 14 k-points) on 4 vCPUs, summing to 69 s.", "r²SCAN+rVV10 single point with band energies, 2 runs (12 atoms, 72 k-points): 5 s (bands at 9 k-points) and 8 s (bands at 8 k-points) on 16 vCPUs.", "Together these used 16 vCPU-minutes."]}}